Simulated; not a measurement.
{"formula": "Ca3Hf2NbN6", "space_group": "C2/m", "property": "orbital make-up of the electronic states", "method": {"name": "r²SCAN, with Löwdin's projections of the states", "program": "our DFT code", "known_error": "In our tests on 61 crystals, our DFT code and VASP agreed within 0.05 eV on a centre and 1 point on a share nine times in ten, but another choice of orbitals often changes a share by 10 to 60% of itself, and typically moves a centre by 0.1 eV, or by 0.3 for an early metal's d and 0.7 for a metal's p."}, "notes": ["Our DFT code projects the states on free atoms' orbitals, made orthogonal by Löwdin's method, and our own script averages over energy, so counts and shares are approximate.", "A shell's centre is the mean energy of the middle 80% of its filled states, over all its element's atoms, and its marks are the means around their 10% and 90% points. Its count includes its share of the bonds, so a formally empty shell has one too.", "What a shell has below the lowest energy that is counted, as in the 2s bands of N, O and F, is left out, so its count can be short.", "Energies are from the Fermi level, and states are counted down to −12 eV. A shell may have gaps between its marks, so its centre is a mean and needn't be a level. Weight in a distant band can pull a mark far out, and the centre too.", "Densities of states are of both spins, and are converged to about 5%, except beside narrow peaks and in dips. Those at the Fermi level are averaged over about 0.1 eV, so beside a steep edge they take in its tail.", "The rest of the states lies in shells that aren't named, such as most elements' outer s, or in no orbital, as between the atoms. Most metals' empty p shells aren't projected on, so their neighbours' counts and shares take in part of that weight.", "The empty d shell of Ca is projected on for the shares, and not for the counts.", "The d shell of Ca is wide enough to take in part of the neighbours' states, so its weight at the Fermi level can be too high.", "These states are calculated without spin–orbit coupling, which would split Hf 5d."], "values": {"filled_shells": {"Hf 5d": {"electrons_per_atom": 2.1, "centre_eV": -4.54, "lower_mark_eV": -6.0, "upper_mark_eV": -2.3}, "Nb 4d": {"electrons_per_atom": 3.0, "centre_eV": -4.78, "lower_mark_eV": -6.1, "upper_mark_eV": -1.7}, "N 2p": {"electrons_per_atom": 4.4, "centre_eV": -4.06, "lower_mark_eV": -5.7, "upper_mark_eV": -2.6}}, "states_at_the_fermi_level_per_eV_per_atom": 0.17, "mean_states_per_eV_per_atom_in_ranges_from_the_fermi_level": {"−1.5 to 0 eV": 0.056, "−0.3 to 0 eV": 0.14, "0 to 0.3 eV": 0.22, "0 to 1.5 eV": 0.28}, "shares_at_the_fermi_level_percent": {"Nb 4d": 32, "Ca 3d": 23, "Hf 5d": 21, "N 2p": 20, "the rest": 4}, "states_at_the_fermi_level_per_eV_per_atom_of_its_element": {"Ca 3d": 0.15, "Hf 5d": 0.21, "Nb 4d": 0.65, "N 2p": 0.066}}, "structure": {"cell": {"a": 5.613, "b": 9.72, "c": 5.868, "beta": 108.61}, "sites": [["Ca", "2a", 0, 0, 0], ["Ca", "4g", 0, 0.3336, 0], ["Hf", "4h", 0, 0.1666, 0.5], ["Nb", "2d", 0, 0.5, 0.5], ["N", "4i", 0.2437, 0, 0.7128], ["N", "8j", 0.2343, 0.3365, 0.7125]], "relaxed_in": "r²SCAN", "starting_structure": "a calculated one from the Alexandria database"}, "ground_state": {"method": "r²SCAN", "program": "our DFT code", "energy_above_hull_meV_per_atom": 12, "magnetic_order": "none"}, "notes_on_the_results": {"notes": ["Within 1.5 eV of the Fermi level the density of states, per eV and atom and averaged over about 0.1 eV, is highest (0.49) at +0.90 eV. It stays above half of that from +0.23 to +1.08 eV. Unaveraged, it is under 0.002, as in a gap or a very light band, from about −1.68 to −1.03 eV.", "The remaining notes are on the crystal's structure and ground state.", "The ground state's Fermi level lies about 1.0 eV above a gap of about 0.6 eV, with 1 electron between them for every 12 atoms."]}, "run_times": {"this_property": ["Our DFT code, r²SCAN single point with density of states, 2 runs (12 atoms, 448 k-points, 2,352-point k-mesh for the density of states): 35 to 47 s each on 16 vCPUs (AMD EPYC).", "Of these, the runs added for the analysis of the shells (methods run: r²SCAN) used 13 vCPU-minutes.", "Of these, the runs added for the analysis of the Fermi level (methods run: r²SCAN) used 9.3 vCPU-minutes.", "A calculation may also rest on runs that weren't added for it."]}}